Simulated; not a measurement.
{"formula": "FeAl2O4", "space_group": "Imma", "property": "band gap", "method": {"name": "HSE06, without phonons or spin–orbit coupling", "program": "dft", "known_error": "In our tests on 44 magnetic insulators of 3d metals, HSE06 missed the measured gap, mostly an edge of absorption, by 0.7 eV on average, and was usually too wide."}, "notes": ["Whether the gap is direct is judged in the zone of the magnetic cell, which is twice as large as the crystal's primitive cell and folds its bands.", "Excitations within a partly filled d shell can absorb light far below this gap.", "The remaining notes are on the crystal's structure and ground state.", "r²SCAN+U can choose the wrong magnetic order, or give one to a crystal that really has none."], "caution": "The crystal's structure or ground state is in some doubt; see the notes after the results.", "values": {"band_gap_eV": 3.15, "gap_type": "direct", "least_direct_gap_eV": 3.15, "sizes_of_the_largest_moments_within_atomic_spheres_μB": {"Fe": 3.42}}, "structure": {"cell": {"a": 5.63, "b": 5.813, "c": 8.232}, "sites": [["Fe", "4c", 0.25, 0.25, 0.25], ["Al", "4a", 0, 0, 0], ["Al", "4e", 0, 0.25, 0.6355], ["O", "8h", 0, 0.0087, 0.7691], ["O", "8i", 0.2354, 0.25, 0.9924]], "relaxed_in": "r²SCAN+U (U = 2.5 eV on Fe)", "starting_structure": "a calculated one from the Alexandria database"}, "ground_state": {"method": "r²SCAN+U", "program": "dft", "energy_above_hull_meV_per_atom": 73, "band_gap_eV": 2.7, "magnetic_order": "antiferromagnetic"}, "notes_on_the_results": {"notes": ["The remaining notes are on the crystal's structure and ground state.", "The crystal lies 73 meV per atom above another structure of this formula, one from the Materials Project in space group I4_1/amd.", "The lowest calculated mixture of competing phases rests on the fitted energy of Fe, with which that metal's compounds are usually off by 0.1 eV for each of its atoms, and seldom by over 0.3. Alloys and other metal-rich compounds of Fe are left out in r²SCAN+U, and one of them might lower the mixture."]}, "run_times": {"this_property": ["HSE06 single point with band energies, 2 runs (28 atoms, 36 k-points, bands at 6 k-points, spin-polarised): 62 to 77 s each on 16 vCPUs (Intel Xeon).", "PBEsol+U single point, 2 runs (28 atoms, 12 k-points, spin-polarised): 9 to 15 s each on 4 vCPUs (Intel Xeon).", "PBEsol+U search for the lowest filling of the orbitals (28 atoms, 12 k-points, spin-polarised, light settings): 45 s on 4 vCPUs (Intel Xeon).", "Together these used 42 vCPU-minutes."]}}